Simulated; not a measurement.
{"formula": "Ca3U2PuN6", "space_group": "C2/m", "property": "band gap", "method": {"name": "HSE06, without phonons or spin–orbit coupling", "program": "dft"}, "notes": ["HSE06 exaggerates a metal's splitting of the spins, and can make a half-metal of one that really has no such gap, or no moments.", "The calculation keeps the crystal's symmetry, so it could miss a gap that needs orbitals or charges to order, or atoms to pair.", "The remaining notes are on the crystal's structure and ground state.", "A partly filled 5f shell has several states in r²SCAN, and a calculation can end in one that is up to 0.1 eV per atom above the lowest, with another gap and another ranking of the magnetic orders. In our tests, r²SCAN's volumes for metals with moments on uranium, plutonium or americium ran from 6% too small to 15% too large. In our tests against measurement, r²SCAN bound U₂N₃ too strongly, by 0.12 to 0.15 eV per atom, though it had UN's formation energy right.", "The ground state's moments on uranium and plutonium are the spins alone, without the orbital moments that spin–orbit coupling brings. The real moments on uranium and plutonium, and their order, may be quite different, and in many such metals they vanish.", "r²SCAN can give a metal moments that are too large, or that the real one lacks, and can choose the wrong order."], "caution": "Some of these results are doubtful; see the notes after them.", "values": {"band_gap_eV": 0.0, "gap_of_one_spin_eV": 2.66}, "structure": {"cell": {"a": 15.158, "b": 3.524, "c": 7.025, "beta": 102.64}, "sites": [["Ca", "2a", 0, 0, 0], ["Ca", "4i", 0.3337, 0, 0.6656], ["U", "4i", 0.3342, 0, 0.1694], ["Pu", "2c", 0, 0, 0.5], ["N", "4i", 0.164, 0, 0.6078], ["N", "4i", 0.1769, 0, 0.0652], ["N", "4i", 0.4864, 0, 0.2512]], "relaxed_in": "r²SCAN", "starting_structure": "a calculated one from the Alexandria database"}, "ground_state": {"method": "r²SCAN", "program": "dft", "energy_above_hull_meV_per_atom": 44, "band_gap_eV": 0.0, "band_gap_with_spin_orbit_eV": 0.0, "magnetic_order": "ferromagnetic"}, "notes_on_the_results": {"notes": ["It is a half-metal in HSE06: the minority spin has a gap of 2.66 eV, with the Fermi level about 2.3 eV above the gap's lower edge.", "In r²SCAN it isn't a half-metal.", "The remaining notes are on the crystal's structure and ground state.", "DFT can miss strong correlation in the 5f bands of uranium and plutonium, so the real states at the Fermi level may be quite different.", "Spin–orbit coupling takes the ground state's density of states at the Fermi level from 0.36 to 0.49 per eV per atom."], "on_the_method": {"known_error": "In our tests HSE06 and r²SCAN disagreed on which magnets are half-metals, as on Co₂MnSi and Co₂FeSi, and we have no test of one spin's gap against measurement."}}, "run_times": {"this_property": ["HSE06 single point with band energies, 4 runs (12 atoms, 96 k-points, bands at 7 k-points, spin-polarised): 1.8 to 3.6 h each on 16 vCPUs, summing to 11 h.", "PBEsol+U single point, 3 runs (12 atoms, 15 k-points, spin-polarised): 12 to 32 s each on 4 vCPUs (Intel Xeon), summing to 66 s.", "PBEsol+U search for the lowest filling of the orbitals (12 atoms, 15 k-points, spin-polarised, light settings): 51 s on 4 vCPUs (Intel Xeon).", "Together these used 182 vCPU-hours."]}}